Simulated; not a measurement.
{"formula": "Tl3Tm3NpS8", "space_group": "R-3m", "property": "band gap", "method": {"name": "HSE06, without phonons or spin–orbit coupling", "program": "our DFT code", "known_error": "We have no test on such magnets, and in our tests on four magnetic dioxides of actinides HSE06 missed the measured gap by 0.3 eV on average."}, "notes": ["Whether the gap is direct is judged in the zone of the magnetic cell, which is twice as large as the crystal's primitive cell and folds its bands.", "Real 4f levels can lie within the gap, and absorb light below it.", "Spin–orbit coupling, which is left out, splits a partly filled f shell, and may change this gap markedly.", "The remaining notes are on the crystal's structure and ground state.", "Tm is calculated as trivalent, with its 4f electrons held in the core, so their moment and levels are left out. Its PAW file is pslibrary's, regenerated with an added f projector that was set by agreement with VASP.", "Tm's empty 4f level may really lie below the conduction band, and narrow the gap.", "A partly filled 5f shell has several states in r²SCAN, and a calculation can end in one that is up to 0.1 eV per atom above the lowest, with another gap and another ranking of the magnetic orders.", "The ground state's moments on neptunium are the spins alone, without the orbital moments that spin–orbit coupling brings. The real moments on neptunium, and their order, may be quite different, or they may vanish.", "r²SCAN puts the filled 5f levels of neptunium too high and the empty ones too low, so the real gap may be much wider than r²SCAN's.", "The ground state's values with spin–orbit coupling are our DFT code's without it, plus the changes that VASP finds in r²SCAN, since our DFT code can't add it with our PAW files that hold 4f electrons in the core.", "r²SCAN+rVV10 can choose the wrong magnetic order, or give one to a crystal that really has none."], "caution": "The crystal's structure or ground state is in some doubt; see the notes after the results.", "structure": {"cell": {"a": 7.857, "c": 22.444}, "sites": [["Tl", "9d", 0.5, 0, 0.5], ["Tm", "9e", 0.5, 0, 0], ["Np", "3a", 0, 0, 0], ["S", "6c", 0, 0, 0.2683], ["S", "18h", 0.1665, 0.8335, 0.0653]], "relaxed_in": "r²SCAN+rVV10", "starting_structure": "a calculated one from the Alexandria database"}, "values": {"band_gap_eV": 1.81, "gap_type": "indirect", "least_direct_gap_eV": 1.99, "band_gap_with_spin_orbit_eV": null}, "ground_state": {"method": "r²SCAN+rVV10", "program": "our DFT code", "energy_above_hull_meV_per_atom": 20, "band_gap_eV": 1.07, "band_gap_with_spin_orbit_eV": 0.92, "magnetic_order_without_4f_moments": "antiferromagnetic"}, "notes_on_the_results": {"notes": ["HSE06 with spin–orbit coupling isn't set up here for magnets. The change that the coupling makes in VASP's r²SCAN would leave a gap of 1.66 eV, but what it does to this partly filled shell there needn't hold in HSE06.", "The remaining notes are on the crystal's structure and ground state.", "The ground state's band edges weren't searched for again with spin–orbit coupling, so its gap with that may be too wide."]}, "run_times": {"this_property": ["Our DFT code, HSE06 single point with band energies, 2 runs (30 atoms, 15 k-points, bands at 5 k-points, spin-polarised): 9.5 to 11 min each on 32 vCPUs (AMD EPYC).", "Our DFT code, PBEsol+U single point, 2 runs (30 atoms, 4 k-points, spin-polarised): 23 s to 1.9 min each on 4 vCPUs (AMD EPYC).", "Our DFT code, PBEsol+U search for the lowest filling of the orbitals (30 atoms, 4 k-points, spin-polarised, light settings): 2.1 min on 4 vCPUs (AMD EPYC).", "Together these used 11 vCPU-hours."]}}